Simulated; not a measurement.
{"formula": "CdSiP2", "space_group": "I-42d", "property": "sound speeds, the Debye temperature, and rough estimates of the thermal conductivity", "method": {"name": "Christoffel's equation for sound, starting from the crystal as relaxed in vdW-DF-cx", "program": "VASP 6.6.1", "run_in": "vdW-DF-cx", "by_quantity": ["Debye temperature, longitudinal speed of sound, transverse speed of sound: vdW-DF-cx, from the elastic constants"], "in_general": "The elastic constants, from strained cells in the ground state's own method, give the speeds and the Debye temperature. Cahill's model gives the conductivity of a glass, and Slack's formula a rough one for the crystal, with no scattering calculated and the anharmonicity guessed from Poisson's ratio. In our test on 51 measured crystals, with r²SCAN's elastic constants, Slack's was typically off by a factor of 2.6, either way. The ground state's own program gives the stresses. Our own scripts fit the elastic constants to them, and apply the published formulas."}, "values": {"longitudinal_sound_speed_of_a_polycrystal_in_km/s": 5.77, "shear_sound_speed_of_a_polycrystal_in_km/s": 3.12, "Debye_mean_of_the_sound_speeds_in_km/s": 3.45, "highest_sound_speed_in_any_direction_in_km/s": 6.14, "lowest_sound_speed_in_any_direction_in_km/s": 2.41, "acoustic_impedance_of_a_polycrystal_in_MRayl": 23.0, "Debye_temperature_from_the_elastic_constants_in_K": 372, "least_lattice_thermal_conductivity_at_300_K_by_Cahill's_model_in_W/(m_K)": 0.79, "lattice_thermal_conductivity_at_300_K_by_Slack's_formula_in_W/(m_K)": 6.2}, "structure": {"cell": {"a": 5.666, "c": 10.498}, "sites": [["Cd", "4a", 0, 0, 0], ["Si", "4b", 0, 0, 0.5], ["P", "8d", 0.2931, 0.25, 0.125]], "relaxed_in": "vdW-DF-cx", "starting_structure": "a calculated one from the Open Quantum Materials Database"}, "notes_on_the_results": {"notes": ["Sound, from the elastic constants by VASP's vdW-DF-cx: in a polycrystal 5.77 km/s lengthwise and 3.12 in shear, from a bulk modulus of 81.4 GPa, a shear modulus of 38.8 GPa and a density of 3.99 g/cm³. Its acoustic impedance is 23.0 MRayl.", "The three waves' speeds in km/s are 5.50, 3.64 and 3.55 along a; 5.14, 3.64 and 3.64 along c. Over all directions they range from 2.41 to 6.14.", "Debye temperature: 372 K, from a mean speed of 3.45 km/s, which is over the single crystal's directions and weights the slowest waves most.", "Cahill's model gives 0.79 W/(m K) at 300 K for the conductivity that its lattice would have as a glass, which is roughly the least that it could have.", "Slack's formula gives 6.2 W/(m K) at 300 K, for 8 atoms in the primitive cell and a Grüneisen parameter of 1.74, which is only guessed from Poisson's ratio, 0.29. No scattering of phonons was calculated."]}, "run_times": {"this_calculation": ["The learned potential PET-OMat, finite-difference Hessian to precondition DFT's relaxation, 5 runs (8 atoms): 6 to 10 s each on 4 vCPUs (AMD EPYC), summing to 46 s.", "VASP, vdW-DF-cx relaxation in a fixed cell for the elastic constants, 5 runs (8 atoms, 5×5×5 k-mesh): from 47 s (2 steps) to 2.5 min (3 steps) on 16 vCPUs, summing to 8.1 min.", "Together these used 2.2 vCPU-hours."]}}